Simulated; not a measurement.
{"formula": "Sr7ZrN6", "space_group": "Pbcn", "property": "band gap", "method": {"name": "HSE06, without phonons or spin–orbit coupling, but for the values that name the coupling", "program": "dft", "known_error": "In our tests on 150 semiconductors to which it gave 1 to 4 eV, HSE06 missed the measured gap by 0.3 eV on average, and was up to about 1 eV too narrow in ionic ones."}, "values": {"band_gap_eV": 1.95, "gap_type": "direct", "valence_top_at": "Γ", "conduction_bottom_at": "Γ", "least_direct_gap_eV": 1.95, "band_gap_with_spin_orbit_eV": 1.94}, "structure": {"cell": {"a": 12.147, "b": 6.765, "c": 13.866}, "sites": [["Sr", "4c", 0, 0.0318, 0.25], ["Sr", "8d", 0.0399, 0.2252, 0.5111], ["Sr", "8d", 0.2178, 0.3895, 0.116], ["Sr", "8d", 0.2309, 0.3462, 0.87], ["Zr", "4c", 0, 0.5331, 0.25], ["N", "8d", 0.0829, 0.3461, 0.3434], ["N", "8d", 0.1208, 0.2791, 0.6913], ["N", "8d", 0.1603, 0.0999, 0.9955]], "relaxed_in": "r²SCAN", "starting_structure": "a calculated one from the Materials Project"}, "ground_state": {"method": "r²SCAN", "program": "dft", "energy_above_hull_meV_per_atom": 28, "band_gap_eV": 1.48, "magnetic_order": "none"}, "notes_on_the_results": {"notes": ["The gap with spin–orbit coupling is HSE06's, less the 0.01 eV that the coupling takes from the gap in r²SCAN on this structure."]}, "run_times": {"this_property": ["HSE06 single point with band energies (56 atoms, 4 k-points, bands at 6 k-points): 47 s on 32 vCPUs (AMD EPYC).", "r²SCAN+SOC single point with band energies (56 atoms, 8 k-points, with a search for the band edges over many further k-points): 67 s on 16 vCPUs (AMD EPYC).", "Together these used 43 vCPU-minutes.", "Of these, the runs added for a study of the band edges with spin–orbit coupling (methods run: r²SCAN+SOC) used 18 vCPU-minutes.", "A calculation may also rest on runs that weren't added for it."]}}